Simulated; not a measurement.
{"formula": "Hf6AlBi2", "space_group": "P-62m", "property": "relaxed structure and formation energy", "method": {"name": "r²SCAN", "program": "our DFT code", "known_error": "On compounds other than oxides and halides in our tests, it missed measured formation enthalpies by 0.06 eV per atom and volumes by 1.6% on average. Its competing phases and elements may have used any of our builds. Put on one zero, their energies agreed within 0.13 meV per atom in nine of ten, but about one magnetic run in fifty ended in another state."}, "notes": ["A learned potential took the relaxation's first steps, and DFT finished it. No distortion of lower symmetry was looked for, except any that an order of spins or orbitals brings, so the crystal may be unstable against one.", "The hull is built from a list of measured and predicted phases of these elements, in the same method. Most of those were relaxed by a learned potential and then loosely by DFT, which in a few left the potential's cell as it was.", "In our tests the cohesive energies of 22 transition metals missed by 0.4 eV per atom on average, and a compound carries its elements' errors in proportion.", "Without spin–orbit coupling, which lowers free atoms of Tl, Pb, Bi and Po, the cohesive energy is too high.", "The states at the Fermi level are averaged over about 0.1 eV.", "A label such as Hf1 counts that element's sites, in the structure's order.", "The formation energy is relative to hcp Hf, fcc Al and rhombohedral Bi.", "Our list of phases has no other structure of this formula, so none was compared."], "values": {"formation_energy_eV_per_atom": -0.293, "energy_above_hull_meV_per_atom": 0, "cohesive_energy_eV_per_atom": 5.44, "band_gap_eV": 0.0, "states_at_fermi_level_per_eV_per_atom": 0.18, "unenhanced_sommerfeld_coefficient_mJ_per_K2_per_mol_of_atoms": 0.43, "density_g_per_cm3": 12.58, "volume_Å3_per_atom": 22.23, "magnetic_order": "none", "formation_energy_with_spin_orbit_eV_per_atom": -0.276, "band_gap_with_spin_orbit_eV": 0.0, "states_at_fermi_level_with_spin_orbit_per_eV_per_atom": 0.19, "dimensions_of_bonding": 3, "is_polar": false, "nearest_neighbours_Å": {"Hf–Al": 2.69, "Hf–Bi": 2.97}, "neighbours": {"Hf1": "1 Al at 2.94 Å, 4 Bi at 3.09 Å and 6 Hf (4 at 3.26 and 2 at 3.49 Å)", "Hf2": "2 Al at 2.69 Å (97° apart), 2 Bi at 2.97 Å and 8 Hf (2 at 3.08, 4 at 3.26 and 2 at 3.49 Å)", "Al": "9 Hf (6 at 2.69 and 3 at 2.94 Å) [tricapped trigonal prism]", "Bi": "9 Hf (3 at 2.97 and 6 at 3.09 Å)"}, "lowest_mixture_of_other_formulas": [{"formula": "Hf2Bi", "space_group": "C2/m", "share_of_atoms": 0.667, "formation_energy_eV_per_atom": -0.212, "structure_is_from": "the Materials Project"}, {"formula": "Hf4Al3", "space_group": "P6/mmm", "share_of_atoms": 0.259, "formation_energy_eV_per_atom": -0.446, "structure_is_from": "the Materials Project"}, {"formula": "Hf", "share_of_atoms": 0.074}], "energy_above_that_mixture_meV_per_atom": -36}, "structure": {"cell": {"a": 7.577, "c": 4.024}, "sites": [["Hf", "3f", 0.3886, 0, 0], ["Hf", "3g", 0.765, 0, 0.5], ["Al", "1a", 0, 0, 0], ["Bi", "2d", "1/3", "2/3", 0.5]], "relaxed_in": "r²SCAN", "before_relaxation": {"source": "a calculated one from the Open Quantum Materials Database", "space_group": "P-62m", "cell": {"a": 7.621, "c": 4.011}, "sites": [["Hf", "3f", 0.3875, 0, 0], ["Hf", "3g", 0.7641, 0, 0.5], ["Al", "1a", 0, 0, 0], ["Bi", "2d", "1/3", "2/3", 0.5]]}}, "notes_on_the_results": {"notes": ["The values with spin–orbit coupling rest on a further run, with no atom moved. All the others leave it out. In our tests on six compounds, our DFT code and VASP differed by 0.01 eV per atom on average in the coupling's effect on the formation energy. The coupling's change in the states at the Fermi level is only rough, above all near a band's edge, since its tetrahedra aren't corrected for the bands' curvature.", "The relaxed crystal is itself among the listed phases, one from Alexandria.", "No lower state came from starting with parallel spins."]}, "run_times": {"relaxation_and_ground_state": ["The learned potential PET-MAD, first guess at the structure, which DFT may not use (9 atoms): 11 s on 4 vCPUs (AMD EPYC).", "Our DFT code, r²SCAN single point, 5 runs (9 atoms): from 15 s (54 k-points, spin-polarised) to 40 s (588 k-points) on 4 vCPUs, summing to 2.0 min.", "Our DFT code, r²SCAN relaxation (9 atoms, 250 k-points, 7 steps): 46 s on 4 vCPUs (AMD EPYC).", "Our DFT code, r²SCAN single point with band energies (9 atoms, 270 k-points, bands at 120 k-points): 18 s on 16 vCPUs (AMD EPYC).", "Our DFT code, r²SCAN single point with density of states (9 atoms, 112 k-points, 896-point k-mesh for the density of states): 28 s on 4 vCPUs (AMD EPYC).", "Our DFT code, r²SCAN+SOC single point with density of states (9 atoms, 112 k-points, 896-point k-mesh for the density of states): 35 s on 16 vCPUs (AMD EPYC).", "Together these used 28 vCPU-minutes."]}}